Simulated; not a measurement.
{"material": "amorphous Al₇₀Si₂₂Ti₈ oxide", "nominal_atomic_percent": {"Al": 26.42, "O": 62.26, "Si": 8.3, "Ti": 3.02}, "how_its_cells_were_made": "The learned potential PET-MAD-S 1.6 cooled 6 melts of about 98 atoms (starting temperature 3700 to 4200 K) at 82 to 92 K/ps, with its pressure corrected to DFT's, to 45% of their starting temperature, and then to 300 K in a few ps. VASP, in r²SCAN+rVV10 without spin, then relaxed each glass's atoms and volume at 0 K. Springs kept the hot anions from pairing. So fast a quench leaves more disorder than a real glass has, and the composition may really crystallise or unmix.", "cell": "Number 3 of 6. One cell's values scatter about the glass's.", "atoms_in_the_cell": {"Al": 26, "O": 61, "Si": 8, "Ti": 3}, "structure": {"method": "A learned potential's quench, last relaxed in r²SCAN+rVV10 by our DFT code.", "cubic_cell_side_angstrom": 10.271, "positions_angstrom": {"Al": [[9.65, 5.32, 3.02], [4.33, 1.14, 7.83], [0.35, 0.9, 2.44], [1.72, 1.47, 9.9], [6.51, 8.41, 5.41], [7.51, 0.19, 7.9], [0.6, 9.13, 4.5], [7.55, 0.97, 1.17], [9.22, 3.12, 0.51], [9.82, 7.99, 1.89], [6.23, 6.68, 0.4], [1.54, 10.11, 7.45], [4.72, 8.83, 7.31], [1.48, 4.98, 1.27], [0.69, 1.6, 5.35], [1.03, 8.48, 9.36], [0.07, 7.17, 6.66], [4.11, 4.57, 3.63], [6.85, 8.87, 2.39], [7.07, 6.07, 3.17], [8.1, 3.37, 4.86], [7.51, 7.23, 8.07], [3.36, 9.76, 4.89], [2.4, 7.03, 3.25], [8.34, 4.71, 7.8], [5.79, 4.46, 7.04]], "O": [[4.78, 7.23, 9.93], [7.77, 0.27, 9.83], [0.4, 9.37, 2.66], [6.64, 6.87, 4.63], [2.15, 4.58, 9.98], [1.63, 10.25, 5.58], [5.7, 0.07, 8.06], [4.78, 4.55, 5.48], [6.73, 5.51, 8.2], [8.09, 4.58, 3.57], [3.1, 5.83, 4.31], [1.97, 3.38, 5.88], [4.86, 9.11, 5.5], [9.0, 6.39, 7.52], [7.33, 9.41, 3.93], [0.89, 8.4, 7.62], [8.74, 6.8, 2.6], [3.97, 5.02, 7.78], [9.21, 1.56, 1.61], [10.09, 4.31, 1.52], [3.79, 0.01, 3.3], [1.65, 1.6, 1.37], [8.46, 1.62, 7.61], [0.23, 2.36, 9.59], [4.02, 1.84, 1.63], [7.1, 5.23, 0.84], [2.21, 7.55, 10.1], [5.58, 4.6, 2.66], [8.28, 9.2, 1.45], [9.88, 7.96, 5.22], [8.6, 3.61, 9.18], [1.45, 1.76, 3.64], [0.65, 1.48, 7.22], [8.48, 8.93, 8.28], [4.94, 3.98, 0.13], [3.56, 7.44, 6.91], [2.58, 4.03, 2.31], [3.82, 9.49, 0.77], [9.88, 8.22, 0.08], [3.55, 7.1, 1.98], [6.21, 7.33, 2.06], [3.29, 9.89, 7.77], [9.85, 3.0, 5.15], [2.24, 8.37, 4.3], [7.43, 4.03, 6.35], [0.96, 6.49, 2.22], [9.66, 0.42, 4.56], [1.25, 10.2, 9.3], [6.24, 7.9, 7.14], [3.82, 1.14, 5.96], [6.05, 0.11, 1.79], [7.1, 2.69, 1.12], [0.29, 5.21, 4.5], [1.29, 5.78, 6.59], [4.99, 2.82, 7.4], [7.41, 7.62, 9.85], [3.79, 2.81, 3.91], [7.51, 9.94, 6.16], [10.04, 3.95, 7.31], [7.44, 1.81, 4.41], [3.14, 2.05, 9.0]], "Si": [[0.57, 4.32, 5.82], [8.38, 8.96, 9.96], [6.15, 4.0, 1.21], [8.01, 0.37, 4.8], [2.71, 2.37, 2.59], [9.74, 2.46, 8.1], [3.6, 7.85, 0.56], [4.39, 0.28, 1.87]], "Ti": [[3.77, 2.87, 5.78], [3.17, 5.93, 6.3], [3.6, 3.93, 9.21]]}}, "density": {"method": "The volume that VASP's r²SCAN+rVV10 gave after the learned potential's quench.", "known_error": "It was 4% from the measured density (root mean square) in 45 oxide glasses and dense films.", "g_per_cm3": 3.14}, "thermal_conductivity": {"method": "Calculated by the harmonic theory of Allen and Feldman, in r²SCAN+rVV10 without spin, by our plane-wave PAW DFT code. That relaxed the cell's atoms again at its volume, to 0.003 eV/Å, and found its force constants by perturbation theory, at 500 eV and Γ. They were interpolated to 4×4×4 wavevectors, with the long-ranged forces of the Born charges. A mode's diffusivity sums its couplings to the others by the heat flux, and we gave that sum's delta function a Gaussian's standard deviation of 1.6 meV, which is four spacings of the lower half of the modes. The modes have Bose–Einstein statistics, and the structure is frozen at every temperature. Anharmonicity, the long free paths of sound waves, any electrons' heat and a film's interfaces are left out.", "known_error": "It usually reads low, and it failed its check on films. For about 55 bulk oxide glasses at room temperature, it gave a median 0.8 of the measured value, and 0.65 to 1.1 for eight in ten. About a quarter of those were measured as diffusivities, which we multiplied by our own heat capacities. For 19 oxide and nitride films the median was 0.8 too, but that range was 0.5 to 1.6, and it predicted the changes between one laboratory's films no better than assuming none. In–Zn and In–Ga–Zn oxides read 0.45 to 0.75, and no oxide of Hf or Zr could be checked. Other temperatures are nearly unchecked, and the cold values can be much lower still, as Si₃N₄'s was at 100 K.", "at_300_k_w_per_m_k": 1.34, "along_x_y_and_z_at_300_k_w_per_m_k": [1.37, 1.39, 1.27], "by_temperature_w_per_m_k": {"100 K": 0.531, "150 K": 0.823, "200 K": 1.05, "250 K": 1.22, "300 K": 1.34, "400 K": 1.5, "500 K": 1.6, "600 K": 1.66}}, "dielectric_response": {"method": "Perturbation theory in r²SCAN+rVV10 by our DFT code, on a shifted 2×2×2 mesh, with the ions' part from the harmonic modes at Γ. One soft mode can dominate that part in a cell.", "known_error": "These weren't themselves checked against measurements. In 356 oxide cells both constants were a median 2% above those of a method in VASP, whose static constant erred by about 25% against measured oxides. That one was 1.6 to 1.8 times too high for five of nine films with much La or Zr, and only 0.4 to 0.6 of the four highest measured constants, those of Nb₂O₅, SrTa₂O₆, LaLuO₃ and a bismuth borate.", "electronic_dielectric_constant": 2.92, "static_dielectric_constant": 8.96, "mean_born_charges_e": {"Al": 2.85, "O": -1.85, "Si": 3.4, "Ti": 3.82}}, "run_times": ["r²SCAN+rVV10 relaxation, perturbation theory with a field and Allen–Feldman sums in our DFT code (98 atoms): 304 s on 16 vCPUs (AMD EPYC)."]}